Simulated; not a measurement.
{"formula": "AgAuP3", "space_group": "C2/m", "property": "Mössbauer parameters", "of": {"nucleus": "197Au"}, "method": {"name": "r²SCAN", "program": "dft", "known_error": "Those of linear gold(I) were 11 to 38% too small, and those of square-planar gold(III) up to 1.9 mm/s off, most of all where the measured one is near zero."}, "notes": ["Spin–orbit coupling is left out, which can move the gradients at and beside Au. In our tests it moved some heavy elements' by next to nothing, and Bi's in Bi₂Se₃ by over half.", "The line was fitted to shifts from −1.47 to +2.45 mm/s, so one outside that range may be further off."], "caution": "The crystal's structure or ground state is in some doubt; see the notes after the results.", "values": {"sites": {"Au": {"isomer_shift_mm_per_s": null, "quadrupole_splitting_mm_per_s": -5.89, "Vzz_1e21_V_per_m2": -55.4, "asymmetry": 0.11, "Vzz_axis": "towards a neighbouring P"}}}, "structure": {"cell": {"a": 5.829, "b": 14.81, "c": 4.727, "beta": 106.85}, "sites": [["Ag", "4e", 0.25, 0.25, 0], ["Au", "4h", 0, 0.1096, 0.5], ["P", "4i", 0.3171, 0, 0.0335], ["P", "8j", 0.1671, 0.3802, 0.681]], "relaxed_in": "r²SCAN", "starting_structure": "a calculated one, made by putting other elements into a structure from the Materials Project or the Crystallography Open Database and relaxing it with the learned potential PET-OMat"}, "ground_state": {"method": "r²SCAN", "program": "dft", "energy_above_hull_meV_per_atom": 7, "magnetic_order": "none"}, "notes_on_the_results": {"notes": ["The parameters are for atoms at rest. Velocities are for the γ ray of 77.3 keV. The splitting has the sign of eQVzz, for the ground level's tabulated quadrupole moment Q of +547 mb (Stone, IAEA, INDC(NDS)-0833, 2021).", "At Au the isomer shift comes out as +3.63 mm/s.", "By Löwdin's projections in the DFT code, Au's d orbitals hold 9.66 electrons, and dxy + dx²−y² − (dxz + dyz)/2 − dz² is +0.21, with z along the axis of Vzz. These counts move charge from anions to cations, so they compare only between sites with like neighbours, and to about 0.03 electron. A positive imbalance makes Vzz more positive, but uneven p orbitals, which aren't counted, often outweigh it.", "The isomer shift is against a source in Pt, from the density at the nucleus by a straight line that is fitted to the measured shifts of 12 sites. It misses those by nearly a fifth of their range, so the shift isn't given as a value.", "The remaining notes are on the crystal's structure and ground state.", "The crystal lies 7 meV per atom above another structure of this formula, one from our own calculations in space group C2/m too but with its atoms arranged differently.", "In r²SCAN, a gap as narrow as this crystal's is often half the real one, or less."]}, "run_times": {"this_property": ["r²SCAN single point with electric field gradients (10 atoms, 240 k-points): 44 s on 4 vCPUs (Intel Xeon).", "r²SCAN single point (10 atoms, 240 k-points): 30 s on 4 vCPUs (AMD EPYC).", "Together these used 4.9 vCPU-minutes."]}}